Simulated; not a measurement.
{"conductor": "RuAl (CsCl type)", "boundary": "Σ57 (445)[1-10] symmetric tilt boundary", "disorientation_deg": 61.1, "series": ["The resistance of grain boundaries in RuAl (CsCl type): symmetric tilt about [1-10]", "The resistance of the Σ57 (445)[1-10] symmetric tilt boundary in cubic conductors"], "method": "Landauer transmission at zero bias between two semi-infinite perfect crystals, from plane-wave PAW DFT in our DFT code, in r²SCAN, PBEsol and LAK (the meta-GGA of Lebeda, Aschebrock and Kümmel), all on one structure. The junction's potential comes from a slab of 248 atoms, with about 15 Å or more of each crystal, k-points that span 57 Å or more, Fermi–Dirac occupations at 300 K and no search for lower electronic states. Each crystal's potential comes from a bulk run of its own. The plane waves fade out smoothly around 450 eV in r²SCAN, 360 eV in PBEsol and 570 eV in LAK. The conductance per area, G, is averaged over the electrons' energies at 300 K, with the atoms at rest, and is summed over 211 inequivalent k-points in r²SCAN, on a fixed mesh of 28×28. With G₁ and G₂ the perfect crystals' ballistic conductances, the specific resistance is 1/G − (1/G₁ + 1/G₂)/2, a formula that takes the arriving electrons' directions to be randomised. 1 fΩ m² is 10⁻¹⁵ Ω m². In r²SCAN, PBEsol and LAK we left out the program's second self-consistent run, at 300 K and on refined k-points.", "structure_found_by": "The clean boundary is flat, ordered and at 0 K. 2,248 trials on interatomic potentials, ranked by the learned potential PET-MAD, proposed its forms, at the crystal's own composition. r²SCAN relaxed the best in a periodic bicrystal, whose boundaries are about 13 Å apart, and this is the lowest that ended soundly, or the simplest that ties with it. It was then set between two perfect crystals at r²SCAN's lattice, which were held at the offset of that bicrystal's grains, and r²SCAN relaxed the 19 Å between them again, in a slab with about 7 Å or more of each.", "tests": "On 15 ordered grain boundaries in 11 conductors, 25 Å of each crystal in the slab changed the resistance by at most 0.5%. Relaxing a region about 10 Å thicker around each of those boundaries changed its resistance by at most 2%. As a second code, SIESTA with TBtrans repeated 200 of our smaller ordered boundaries in PBEsol, on the same structures and by the same formula. Of those, 95 had a guest, and 183 were drawn at random. It gave no result on 2 more. Our DFT code's whole resistance differed from SIESTA's by a median 1.3%, and by at most 20%.", "lab_check": "We found no usable measurement of the resistance of a boundary or fault in such a compound. On elemental metals' clean boundaries this method missed its lab check, as in earlier studies, since real polycrystals resisted up to several times as much.", "results": {"r²SCAN": {"specific_resistance_fOhm_m2": 1.39, "conductance_per_fOhm_m2": 0.473, "perfect_crystal's_ballistic_conductance_per_fOhm_m2": 1.39, "percent_of_channels_reflected": 65.9, "change_in_the_resistance_on_every_other_k_point_percent": 0.0}, "PBEsol": {"specific_resistance_fOhm_m2": 1.32, "conductance_per_fOhm_m2": 0.4907, "perfect_crystal's_ballistic_conductance_per_fOhm_m2": 1.39, "percent_of_channels_reflected": 64.6, "change_in_the_resistance_on_every_other_k_point_percent": -0.2}, "LAK": {"specific_resistance_fOhm_m2": 1.48, "conductance_per_fOhm_m2": 0.4543, "perfect_crystal's_ballistic_conductance_per_fOhm_m2": 1.39, "percent_of_channels_reflected": 67.3, "change_in_the_resistance_on_every_other_k_point_percent": -0.4}}, "range_across_methods_as_percent_of_their_mean": 11.7, "resistivity_that_one_such_boundary_across_a_line_every_10_nm_would_add_uOhm_cm": {"r²SCAN": 13.9, "PBEsol": 13.2, "LAK": 14.8}, "copper_calculated_likewise": {"boundary": "Σ5 (210)[001] symmetric tilt boundary", "specific_resistance_fOhm_m2": {"r²SCAN": 0.142, "PBEsol": 0.14, "LAK": 0.146}, "this_boundary's_over_that": {"r²SCAN": 9.8, "PBEsol": 9.4, "LAK": 10}}, "the_boundary": {"about": "In r²SCAN, for the clean boundary in the periodic bicrystal. A bond joins unlike atoms within 3.23 Å. An atom is disturbed if its neighbours lie, as a root mean square, over a tenth of the shortest bond from their places in either grain.", "lattice_constants_A": [2.983, 2.983, 2.983], "energy_J_m2": 1.638, "excess_volume_A3_per_A2": 0.33, "repeat's_area_A2": 67.2, "the_boundary's_plane_is": "no mirror or glide plane", "disturbed_atoms_per_nm2": 35.7, "net_bonds_missing_per_nm2": 10.4, "shortest_distances_A": {"bicrystal": {"Al–Al": 2.59, "Al–Ru": 2.27, "Ru–Ru": 2.32}, "bulk": {"Al–Al": 2.98, "Al–Ru": 2.58, "Ru–Ru": 2.98}}}, "its_electrons": {"method": "r²SCAN", "percent_reflected_at_0.15_eV_below_the_Fermi_level_at_it_and_0.15_eV_above": [63, 66, 67]}, "structure": {"repeat_in_the_plane_A": [[4.2186, 0.0, 0.0], [2.1093, 15.925, 0.0]], "lower_crystal": {"fills_the_heights_below_A": 3.763, "vectors_A": [[4.2186, 0.0, 0.0], [-2.1093, 15.925, 0.0], [2.1093, -3.632, 0.3951]], "atoms_A": [["Ru", 4.219, 9.758, 6.627], ["Al", 4.219, 10.037, 9.195]]}, "atoms_between_A": [["Ru", 2.109, 3.338, 3.861], ["Al", 4.219, 9.472, 4.061], ["Ru", 2.109, 15.622, 4.25], ["Al", 2.109, 5.851, 4.453], ["Ru", 4.219, 11.981, 4.653], ["Al", 4.219, 2.21, 4.824], ["Ru", 2.109, 8.364, 5.062], ["Al", 4.219, 14.504, 5.242], ["Ru", 4.219, 4.728, 5.439], ["Al", 2.109, 10.865, 5.671], ["Ru", 2.109, 1.096, 5.83], ["Al", 4.219, 7.238, 6.033], ["Ru", 2.109, 13.372, 6.211], ["Al", 2.109, 3.622, 6.435], ["Ru", 4.219, 9.744, 6.648], ["Al", 2.109, 15.894, 6.82], ["Ru", 2.109, 6.126, 7.022], ["Al", 4.219, 12.25, 7.223], ["Ru", 4.219, 2.492, 7.361], ["Al", 2.109, 8.645, 7.673], ["Ru", 4.219, 14.778, 7.791], ["Al", 4.219, 5.012, 8.045], ["Ru", 2.109, 11.132, 8.263], ["Al", 2.109, 1.378, 8.408], ["Ru", 4.219, 7.521, 8.588], ["Al", 2.109, 13.655, 8.731], ["Ru", 2.109, 3.905, 9.013], ["Al", 4.219, 10.032, 9.276], ["Ru", 4.219, 0.256, 9.389], ["Al", 2.109, 6.408, 9.577], ["Ru", 4.219, 12.531, 9.783], ["Al", 4.219, 2.761, 9.819], ["Ru", 2.109, 8.934, 10.286], ["Al", 4.219, 15.111, 10.345], ["Ru", 4.219, 5.314, 10.72], ["Al", 2.109, 11.357, 10.89], ["Al", 4.219, 7.832, 11.01], ["Ru", 2.109, 1.685, 11.058], ["Ru", 2.109, 13.935, 11.241], ["Al", 2.109, 4.272, 11.546], ["Al", 4.219, 0.485, 11.92], ["Ru", 4.219, 10.231, 12.17], ["Al", 4.219, 12.815, 12.212], ["Ru", 2.109, 6.782, 12.251], ["Ru", 4.219, 3.044, 12.345], ["Ru", 4.219, 7.969, 13.434], ["Ru", 2.109, 11.774, 13.497], ["Al", 2.109, 14.191, 13.499], ["Al", 2.109, 2.004, 13.506], ["Al", 4.219, 5.437, 13.523], ["Ru", 4.219, 15.411, 13.524], ["Al", 2.109, 9.346, 13.989], ["Ru", 4.219, 3.057, 14.664], ["Ru", 2.109, 6.797, 14.729], ["Al", 4.219, 12.864, 14.809], ["Ru", 4.219, 10.349, 15.015], ["Al", 4.219, 0.511, 15.087], ["Al", 2.109, 4.286, 15.472], ["Ru", 2.109, 13.983, 15.762], ["Al", 4.219, 7.889, 15.919], ["Ru", 2.109, 1.715, 15.957], ["Al", 2.109, 11.432, 16.178], ["Ru", 4.219, 5.355, 16.278], ["Al", 4.219, 15.143, 16.674], ["Ru", 2.109, 8.977, 16.739], ["Al", 4.219, 2.802, 17.193], ["Ru", 4.219, 12.575, 17.245], ["Al", 2.109, 6.45, 17.408], ["Ru", 4.219, 0.296, 17.626], ["Al", 4.219, 10.067, 17.752], ["Ru", 2.109, 3.944, 18.002], ["Al", 2.109, 13.695, 18.281], ["Ru", 4.219, 7.554, 18.393], ["Al", 2.109, 1.42, 18.607], ["Ru", 2.109, 11.169, 18.778], ["Al", 4.219, 5.053, 18.963], ["Ru", 4.219, 14.821, 19.229], ["Al", 2.109, 8.671, 19.348], ["Ru", 4.219, 2.533, 19.652], ["Al", 4.219, 12.292, 19.798], ["Ru", 2.109, 6.162, 19.981], ["Al", 0.0, 0.012, 20.196], ["Ru", 4.219, 9.781, 20.365], ["Al", 2.109, 3.663, 20.579], ["Ru", 2.109, 13.415, 20.803], ["Al", 4.219, 7.276, 20.964], ["Ru", 2.109, 1.14, 21.185], ["Al", 2.109, 10.901, 21.355], ["Ru", 4.219, 4.77, 21.573], ["Al", 4.219, 14.545, 21.776], ["Ru", 2.109, 8.396, 21.953], ["Al", 4.219, 2.252, 22.189], ["Ru", 4.219, 12.022, 22.365], ["Al", 2.109, 5.886, 22.557], ["Ru", 2.109, 15.663, 22.765], ["Al", 4.219, 9.511, 22.944]], "upper_crystal": {"fills_the_heights_above_A": 23.054, "vectors_A": [[-4.2186, 0.0, 0.0], [2.1093, -15.925, 0.0], [-2.1093, 3.632, 0.3951]], "atoms_A": [["Ru", 2.109, 6.167, 19.992], ["Al", 2.109, 5.888, 22.56]]}}, "run_times": ["r²SCAN relaxation between two leads, in our DFT code (166 atoms): 130 s on 32 vCPUs (AMD EPYC).", "r²SCAN transmission in our DFT code (248 atoms): 8,920 s on 32 vCPUs (AMD EPYC 9755).", "PBEsol transmission in our DFT code (248 atoms): 6,578 s on 32 vCPUs (AMD EPYC 9755).", "LAK transmission in our DFT code, in which at least one calculation stopped for want of memory (248 atoms): 1,192 s on 32 vCPUs (AMD EPYC 9755).", "LAK transmission in our DFT code (248 atoms): 242 s on one H100."]}